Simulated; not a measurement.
{"formula": "SrLa2Sn9", "space_group": "P4/mmm", "property": "orbital make-up of the electronic states", "method": {"name": "r²SCAN, with Löwdin's projections of the states", "program": "our DFT code", "known_error": "In our tests on 61 crystals, our DFT code and VASP agreed within 0.05 eV on a centre and 1 point on a share nine times in ten, but another choice of orbitals often changes a share by 10 to 60% of itself, and typically moves a centre by 0.1 eV, or by 0.3 for an early metal's d and 0.7 for a metal's p."}, "notes": ["Our DFT code projects the states on free atoms' orbitals, made orthogonal by Löwdin's method, and our own script averages over energy, so counts and shares are approximate.", "A shell's centre is the mean energy of the middle 80% of its filled states, over all its element's atoms, and its marks are the means around their 10% and 90% points. Its count includes its share of the bonds, so a formally empty shell has one too.", "Energies are from the Fermi level, and states are counted down to −12 eV, or −17 for La 5d, Sn 5s and Sn 5p. A shell may have gaps between its marks, so its centre is a mean and needn't be a level. Weight in a distant band can pull a mark far out, and the centre too.", "Densities of states are of both spins, and are converged to about 5%, except beside narrow peaks and in dips. Those at the Fermi level are averaged over about 0.1 eV, so beside a steep edge they take in its tail.", "The rest of the states lies in shells that aren't named, such as most elements' outer s, or in no orbital, as between the atoms. Most metals' empty p shells aren't projected on, so their neighbours' counts and shares take in part of that weight.", "The empty d shell of Sr is projected on for the shares, and not for the counts.", "The d shells of Sr and La are wide enough to take in part of the neighbours' states, so their weight in the filled states and at the Fermi level can be too high.", "The f shell of La is empty in the free atom, so its count is mixed in from other states, and its weight in the filled states and at the Fermi level depends much on the projection.", "These states are calculated without spin–orbit coupling, which would split Sn 5p.", "The remaining notes are on the crystal's structure and ground state.", "r²SCAN puts grey tin, the reference for Sn, about 0.1 eV per atom too far below white tin, the metal (against the real difference in Mehl et al., arXiv:2010.07168). So a metal's formation energy can be about 0.1 eV too high for each Sn atom, as our fit to measured intermetallics also finds, with a wide scatter. That changes its energy above the hull only where elemental Sn is a competing phase."], "values": {"filled_shells": {"La 5d": {"electrons_per_atom": 2.4, "centre_eV": -2.93, "lower_mark_eV": -7.5, "upper_mark_eV": -0.7}, "La 4f": {"electrons_per_atom": 0.2, "centre_eV": -1.24, "lower_mark_eV": -4.5, "upper_mark_eV": -0.1}, "Sn 5s": {"electrons_per_atom": 1.6, "centre_eV": -7.03, "lower_mark_eV": -9.4, "upper_mark_eV": -2.8}, "Sn 5p": {"electrons_per_atom": 2.5, "centre_eV": -2.71, "lower_mark_eV": -7.1, "upper_mark_eV": -0.7}}, "states_at_the_fermi_level_per_eV_per_atom": 0.55, "mean_states_per_eV_per_atom_in_ranges_from_the_fermi_level": {"−1.5 to 0 eV": 0.46, "−0.3 to 0 eV": 0.45, "0 to 0.3 eV": 0.63, "0 to 1.5 eV": 0.6}, "shares_at_the_fermi_level_percent": {"Sn 5p": 61, "La 5d": 14, "Sn 5s": 10, "La 4f": 7, "Sr 4d": 4, "the rest": 4}, "states_at_the_fermi_level_per_eV_per_atom_of_its_element": {"Sr 4d": 0.26, "La 5d": 0.46, "La 4f": 0.23, "Sn 5s": 0.076, "Sn 5p": 0.45}}, "structure": {"cell": {"a": 4.798, "c": 14.524}, "sites": [["Sr", "1a", 0, 0, 0], ["La", "2g", 0, 0, 0.3352], ["Sn", "1c", 0.5, 0.5, 0], ["Sn", "2e", 0, 0.5, 0.5], ["Sn", "2h", 0.5, 0.5, 0.3329], ["Sn", "4i", 0, 0.5, 0.1675]], "relaxed_in": "r²SCAN", "starting_structure": "a calculated one from the Alexandria database"}, "ground_state": {"method": "r²SCAN", "program": "our DFT code", "energy_above_hull_meV_per_atom": 26, "magnetic_order": "none"}, "notes_on_the_results": {"notes": ["Within 1.5 eV of the Fermi level the density of states, per eV and atom and averaged over about 0.1 eV, is highest (0.70) at +0.65 eV. Within 1.5 eV of the Fermi level it is lowest (0.25) at −0.40 eV."]}, "run_times": {"this_property": ["Our DFT code, r²SCAN single point with density of states, 2 runs (12 atoms, 192 k-points, 980-point k-mesh for the density of states): 25 to 27 s each on 16 vCPUs (AMD EPYC).", "Of these, the runs added for the analysis of the shells (methods run: r²SCAN) used 7.2 vCPU-minutes.", "Of these, the runs added for the analysis of the Fermi level (methods run: r²SCAN) used 6.7 vCPU-minutes.", "A calculation may also rest on runs that weren't added for it."]}}